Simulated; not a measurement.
{"material": "amorphous Fe₈₁P₁₉", "nominal_atomic_percent": {"Fe": 81.0, "P": 19.0}, "how_its_cells_were_made": "The learned potential PET-OMat-S 1.0 cooled 4 melts of about 100 atoms (starting temperature 1500 to 1700 K) at 17 to 18 K/ps, with its pressure corrected to DFT's, to 45% of their starting temperature, and then to 300 K in a few ps. VASP, in r²SCAN at one k-point, with collinear spin from a ferromagnetic start, then relaxed each glass's atoms and volume at 0 K. So fast a quench leaves more disorder than a real glass has, and the composition may really crystallise or unmix.", "cell": "Number 3 of 4. One cell's values scatter about the glass's.", "atoms_in_the_cell": {"Fe": 83, "P": 20}, "structure": {"method": "A learned potential's quench, relaxed in r²SCAN by VASP.", "cubic_cell_side_angstrom": 10.695, "positions_angstrom": {"Fe": [[7.42, 5.48, 1.06], [8.45, 9.22, 5.92], [10.1, 4.48, 6.67], [6.18, 10.46, 4.76], [4.04, 4.43, 8.82], [1.42, 0.76, 9.19], [2.0, 10.27, 6.78], [6.61, 6.77, 6.53], [0.86, 7.9, 2.44], [5.19, 6.19, 4.55], [9.63, 8.25, 3.88], [6.88, 3.08, 0.62], [4.28, 6.25, 7.3], [3.67, 10.45, 4.7], [8.95, 6.38, 9.98], [4.61, 10.46, 7.15], [6.4, 5.81, 9.04], [2.61, 9.97, 2.41], [2.15, 6.68, 8.82], [4.53, 2.5, 1.82], [0.6, 7.23, 10.65], [9.16, 4.12, 0.26], [9.62, 10.21, 7.9], [4.34, 7.04, 9.88], [9.98, 4.5, 4.18], [1.31, 2.14, 6.93], [3.16, 9.51, 9.67], [9.57, 1.7, 3.4], [10.65, 10.22, 2.66], [8.25, 3.89, 8.84], [6.8, 9.5, 2.22], [6.11, 0.83, 0.66], [2.57, 5.53, 0.12], [1.22, 9.55, 0.44], [9.77, 6.03, 2.21], [3.8, 3.71, 6.45], [7.66, 5.75, 3.81], [1.49, 1.18, 4.1], [10.07, 0.15, 10.41], [4.34, 8.29, 5.74], [7.98, 8.07, 8.18], [0.07, 2.62, 9.88], [2.93, 7.76, 1.14], [1.59, 5.36, 2.67], [8.23, 1.07, 5.61], [1.54, 9.12, 4.49], [4.66, 8.74, 3.29], [3.67, 4.43, 3.74], [1.72, 5.02, 7.09], [5.0, 9.24, 0.64], [1.15, 1.22, 1.34], [8.24, 1.61, 9.7], [5.98, 4.28, 2.72], [9.73, 1.94, 7.67], [8.32, 0.44, 1.6], [2.57, 2.95, 0.17], [5.63, 1.77, 6.04], [6.89, 8.06, 4.34], [6.85, 7.67, 0.01], [3.47, 0.68, 0.41], [4.11, 2.04, 4.12], [10.52, 6.95, 7.75], [1.57, 3.71, 4.91], [6.02, 1.92, 8.77], [0.28, 3.42, 2.12], [5.68, 6.96, 2.12], [6.72, 1.7, 3.24], [5.63, 8.51, 8.57], [3.57, 1.62, 8.47], [7.17, 0.08, 7.64], [5.16, 4.98, 0.27], [7.84, 3.42, 4.94], [10.44, 0.03, 5.31], [0.58, 6.43, 4.81], [6.21, 4.41, 6.99], [9.37, 8.72, 1.16], [7.56, 9.9, 10.05], [8.38, 3.62, 2.53], [0.08, 4.92, 8.99], [8.99, 6.61, 5.67], [1.03, 9.0, 8.6], [1.99, 7.54, 6.39], [2.96, 7.18, 3.62]], "P": [[3.27, 1.43, 6.15], [2.93, 5.75, 5.37], [7.9, 7.43, 2.26], [5.57, 3.76, 4.85], [8.42, 10.34, 3.8], [4.78, 2.82, 10.33], [10.28, 2.45, 5.41], [10.68, 8.58, 6.14], [9.69, 8.64, 9.64], [5.24, 10.61, 9.42], [3.87, 5.69, 1.99], [1.92, 3.42, 8.7], [9.58, 2.07, 1.03], [7.54, 2.47, 7.26], [4.83, 0.25, 2.55], [2.4, 2.87, 2.71], [3.38, 8.4, 7.82], [8.39, 5.78, 7.71], [6.36, 8.97, 6.49], [0.42, 5.1, 0.59]]}}, "density": {"method": "The volume that VASP's r²SCAN gave after the learned potential's quench.", "known_error": "Against 31 measured amorphous metals it was 3% high on average, and its root-mean-square error in a change was 9%.", "g_per_cm3": 7.13}}